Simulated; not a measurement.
{"formula": "HfNiRhIr", "space_group": "Pmmm", "property": "magnetic ground state among collinear orders", "method": {"name": "r²SCAN", "program": "dft", "known_error": "On metals of V to Ni other than oxides and halides in our tests, it told rightly whether a magnet has a net moment or is an antiferromagnet in 82 of 96, made strong magnets' net moments 14% too large on average, and gave moments to 13 of 22 that have no magnetic order. Its competing phases and elements may have used any of our builds. Put on one zero, their energies agreed within 0.13 meV per atom in nine of ten, but about one magnetic run in fifty ended in another state."}, "notes": ["The moments are spins alone, and a site's is that within a sphere whose radius is about 0.4 of its atom's shortest bond.", "The values with spin–orbit coupling rest on a further run, with no atom moved and the spins started along c. All the others leave it out.", "The polarisation is averaged over about 0.1 eV.", "Moments that are too large can reverse the polarisation's sign, as they do in iron.", "In our tests r²SCAN made most magnetic metals' net moments too large, a few by over half. A weak moment can be several times too large, and even a large one may not be real."], "caution": "Some of these results are doubtful; see the notes after them.", "structure": {"cell": {"a": 3.761, "b": 3.897, "c": 3.936}, "sites": [["Hf", "1a", 0, 0, 0], ["Ni", "1g", 0, 0.5, 0.5], ["Rh", "1f", 0.5, 0.5, 0], ["Ir", "1d", 0.5, 0, 0.5]], "relaxed_in": "r²SCAN", "starting_structure": "a calculated one from the Alexandria database"}, "values": {"magnetic_order": "ferromagnetic", "kind_of_order_is_decided_in_this_method": false, "net_moment_μB_per_formula_unit": 0.43, "magnetisation_T": 0.086, "site_moments_μB": {"Hf": -0.03, "Ni": 0.29, "Rh": 0.15, "Ir": 0.09}, "spin_polarisation_at_fermi_level_percent": 21, "with_spin_orbit": {"sizes_of_spin_moments_μB": {"Ni": 0.25, "Rh": 0.13}, "net_spin_moment_μB_per_formula_unit": 0.37}, "without_it_on_the_same_k_points": {"sizes_of_spin_moments_μB": {"Ni": 0.29, "Rh": 0.16}, "net_spin_moment_μB_per_formula_unit": 0.44}, "list_of_orders": [{"order": "parallel spins", "energy_meV_per_magnetic_atom": 0}, {"order": "spins opposed in all of the Ni–Ni pairs at 3.76 Å (no moment on Rh)", "energy_meV_per_magnetic_atom": 0.5}, {"order": "no moments", "energy_meV_per_magnetic_atom": 1.7}]}, "ground_state": {"method": "r²SCAN", "program": "dft", "energy_above_hull_meV_per_atom": 15}, "notes_on_the_results": {"notes": ["By their coarse meshes of k-points, the list's energies can be several meV off.", "The magnetic order is undecided, since the lowest states are too close to rank with confidence. One of them has opposed spins and no net moment, and the values are for another. DFT often gives a metal weak moments that the real one lacks, so this one's may not be real.", "This is the lowest state found from 11 collinear starts. The list's distances and energies, per Ni or Rh atom, are from rougher runs with fewer k-points, on the structure relaxed from parallel spins. With the two compared states relaxed and with the full k-points, the best other state lies 1.3 meV per Ni or Rh atom higher."]}}